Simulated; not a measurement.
{"material": "amorphous Nd₁O₀.₉₁N₀.₃₉ on 3C-SiC", "family": "amorphous insulators on silicon, germanium and other cubic channels", "design": {"channel": "3C-SiC", "host": "Nd", "guest": null, "share": 0.3, "nitrogen": 0.3}, "what": "one periodic stack of amorphous Nd₁O₀.₉₁N₀.₃₉ and 3C-SiC(001), with two interfaces", "formula": "Nd35C60N19O44Si70", "method": "A stack is periodic, with two abrupt interfaces on 3C-SiC(001), and has no native oxide, interlayer, hydrogen or fixed charge. Both of the channel's faces end in Si. The insulator has just enough extra anions to take the electrons of the faces' cut bonds. The insulator was melted and quenched between the faces by the learned potential PET-MAD, with every mass set to 25 u, under restraints that keep the channel whole, its back bonds free of anions, the anions apart and the film unpolarised. Then r²SCAN relaxed it for up to about eight steps at one k-point, with the channel's inner planes held, and lined up the two sides by the potentials at their atoms. The insulator's edges are medians over 6 cells of the glass alone, which PET-MAD quenched and r²SCAN relaxed. They are from PBE0 with 1/ε∞ of exact exchange, in one snapshot of PET-MAD's zero-point and 300 K vibrations. The channel's edges are HSE06's at r²SCAN's lattice, with the valence edge raised as spin–orbit coupling raises r²SCAN's. The code is our DFT code, but for the channel's lattice and spin–orbit shift and the glass's ε∞, which are VASP's.", "check_against_measurements": {"summary": "This method failed its check, against internal photoemission from one group on 12 channels and photoemission from seven groups on silicon. Between channels, a change in the insulator's conduction edge over the channel's valence edge was 0.68 eV off (root mean square), where 0.5 was allowed and predicting no change gives 0.70. A change of insulator was 0.69 eV off for electrons, against 0.64, and 0.87 for holes, against 0.92. Without silica, both were about twice as far off as predicting no change. Against internal photoemission, the conduction edges of insulators other than silica lay 0.5 eV too low on silicon, on average, and 0.5 eV too high on germanium. Barriers for holes were 0.7 eV too high on average, and Al₂O₃'s and HfO₂'s on silicon 0.9 to 2.3 eV too high. Nine of the alloy channels weren't compared, SiGe among them. The channel's gap, which the barrier for electrons subtracts, is unchecked, as are the density, the permittivity and the bonds.", "properties": {}}, "known_limit": "Where our DFT code holds a lanthanide's 4f shell in the core, it uses pslibrary's PAW files with an added f projector. That projector was set by agreement with VASP, so a repeat in VASP isn't wholly independent.", "caveats": ["The potential feels no long-range field, and it sets where the ions near the interface end up, and so the interface's dipole. Melting eight pairs again in r²SCAN moved their mean barriers by up to 0.7 eV, and the standard errors leave that out.", "A stack has a gap if r²SCAN gives it over 0.3 eV at its one k-point. The others are averaged in, and the mean is unsound if they are the majority.", "The learned potential treated Nd as La. DFT has Nd with its 4f shell in the core, so the edges leave out any 4f levels.", "By our own rule, a cell is partly crystallised if its cations' strongest Bragg peak is over half a perfect crystal's. Glassy ones have 0.15 to 0.4 of it, and some lie between.", "The hybrid's gaps of these glasses can miss those of real films by about 2 eV either way. Silica's is 9.9 eV against a measured 8.9 (Afanas'ev and Stesmans, 2000)."], "this_stack": {"electron_barrier_ev": 1.124, "hole_barrier_ev": -0.528, "r2scan_gap_at_one_k_point_ev": 1.421}, "mean_of_all_stacks": {"electron_barrier_ev": 0.916, "hole_barrier_ev": -0.321, "percent_with_a_gap": 90.0}, "partly_crystallised": false, "strongest_bragg_peak_of_the_cations": 0.407, "mean_atom_of_the_channel_faces": {"bonds_to_insulator_anions": 1.95, "bonds_to_insulator_cations": 0.0, "bonds_along_the_face": 0.0, "share_with_under_four_bonds": 0.05}, "largest_force_left_ev_angstrom": 0.877, "quench_ps": 13.8, "structure_from_learned_potential": {"lattice_angstrom": [[8.708, 4.354, 0.0], [-4.354, 8.708, 0.0], [0.0, 0.0, 33.981]], "sites_fractional": [["Si", 0.9966, 0.9998, 0.3849], ["Si", 0.3011, 0.1007, 0.3829], ["Si", 0.1902, 0.396, 0.3835], ["Si", 0.4804, 0.4951, 0.3818], ["Si", 0.4211, 0.8061, 0.3815], ["Si", 0.7096, 0.9035, 0.3831], ["Si", 0.5966, 0.1994, 0.3821], ["Si", 0.9012, 0.301, 0.3837], ["Si", 0.7701, 0.5817, 0.388], ["Si", 0.1307, 0.715, 0.3904], ["C", 0.2478, 0.249, 0.3521], ["C", 0.3554, 0.9528, 0.3519], ["C", 0.4492, 0.6504, 0.3511], ["C", 0.5439, 0.3479, 0.3517], ["C", 0.6511, 0.0502, 0.3518], ["C", 0.7509, 0.7437, 0.3547], ["C", 0.8425, 0.4486, 0.3533], ["C", 0.9497, 0.1492, 0.3527], ["C", 0.0558, 0.849, 0.3551], ["C", 0.1481, 0.5565, 0.3555], ["Si", 0.0983, 0.1993, 0.3199], ["Si", 0.2015, 0.9, 0.3204], ["Si", 0.2969, 0.6016, 0.3202], ["Si", 0.3966, 0.2984, 0.3193], ["Si", 0.5023, 0.0014, 0.3192], ["Si", 0.6022, 0.6988, 0.3199], ["Si", 0.6972, 0.399, 0.3198], ["Si", 0.8012, 0.1001, 0.3198], ["Si", 0.9027, 0.796, 0.322], ["Si", 0.9968, 0.5038, 0.3219], ["C", 0.15, 0.05, 0.2883], ["C", 0.45, 0.15, 0.2883], ["C", 0.35, 0.45, 0.2883], ["C", 0.65, 0.55, 0.2883], ["C", 0.55, 0.85, 0.2883], ["C", 0.85, 0.95, 0.2883], ["C", 0.75, 0.25, 0.2883], ["C", 0.05, 0.35, 0.2883], ["C", 0.95, 0.65, 0.2883], ["C", 0.25, 0.75, 0.2883], ["Si", 0.0, 0.0, 0.2563], ["Si", 0.3, 0.1, 0.2563], ["Si", 0.2, 0.4, 0.2563], ["Si", 0.5, 0.5, 0.2563], ["Si", 0.4, 0.8, 0.2563], ["Si", 0.7, 0.9, 0.2563], ["Si", 0.6, 0.2, 0.2563], ["Si", 0.9, 0.3, 0.2563], ["Si", 0.8, 0.6, 0.2563], ["Si", 0.1, 0.7, 0.2563], ["C", 0.25, 0.25, 0.2242], ["C", 0.35, 0.95, 0.2242], ["C", 0.45, 0.65, 0.2242], ["C", 0.55, 0.35, 0.2242], ["C", 0.65, 0.05, 0.2242], ["C", 0.75, 0.75, 0.2242], ["C", 0.85, 0.45, 0.2242], ["C", 0.95, 0.15, 0.2242], ["C", 0.05, 0.85, 0.2242], ["C", 0.15, 0.55, 0.2242], ["Si", 0.1, 0.2, 0.1922], ["Si", 0.2, 0.9, 0.1922], ["Si", 0.3, 0.6, 0.1922], ["Si", 0.4, 0.3, 0.1922], ["Si", 0.5, 1.0, 0.1922], ["Si", 0.6, 0.7, 0.1922], ["Si", 0.7, 0.4, 0.1922], ["Si", 0.8, 0.1, 0.1922], ["Si", 0.9, 0.8, 0.1922], ["Si", 1.0, 0.5, 0.1922], ["C", 0.15, 0.05, 0.1602], ["C", 0.45, 0.15, 0.1602], ["C", 0.35, 0.45, 0.1602], ["C", 0.65, 0.55, 0.1602], ["C", 0.55, 0.85, 0.1602], ["C", 0.85, 0.95, 0.1602], ["C", 0.75, 0.25, 0.1602], ["C", 0.05, 0.35, 0.1602], ["C", 0.95, 0.65, 0.1602], ["C", 0.25, 0.75, 0.1602], ["Si", 0.0, 0.0, 0.1281], ["Si", 0.3, 0.1, 0.1281], ["Si", 0.2, 0.4, 0.1281], ["Si", 0.5, 0.5, 0.1281], ["Si", 0.4, 0.8, 0.1281], ["Si", 0.7, 0.9, 0.1281], ["Si", 0.6, 0.2, 0.1281], ["Si", 0.9, 0.3, 0.1281], ["Si", 0.8, 0.6, 0.1281], ["Si", 0.1, 0.7, 0.1281], ["C", 0.25, 0.25, 0.0961], ["C", 0.35, 0.95, 0.0961], ["C", 0.45, 0.65, 0.0961], ["C", 0.55, 0.35, 0.0961], ["C", 0.65, 0.05, 0.0961], ["C", 0.75, 0.75, 0.0961], ["C", 0.85, 0.45, 0.0961], ["C", 0.95, 0.15, 0.0961], ["C", 0.05, 0.85, 0.0961], ["C", 0.15, 0.55, 0.0961], ["Si", 0.0997, 0.1999, 0.0639], ["Si", 0.1976, 0.9026, 0.0645], ["Si", 0.2988, 0.6011, 0.064], ["Si", 0.4021, 0.3035, 0.0629], ["Si", 0.5006, 0.0009, 0.0646], ["Si", 0.5997, 0.6982, 0.0642], ["Si", 0.697, 0.398, 0.0627], ["Si", 0.801, 0.0957, 0.064], ["Si", 0.901, 0.7959, 0.0637], ["Si", 0.9997, 0.4994, 0.0636], ["C", 0.1494, 0.0506, 0.0316], ["C", 0.4505, 0.1497, 0.0311], ["C", 0.3501, 0.4553, 0.03], ["C", 0.6443, 0.5493, 0.0304], ["C", 0.5499, 0.8505, 0.0331], ["C", 0.8503, 0.945, 0.0319], ["C", 0.7513, 0.2431, 0.0311], ["C", 0.0499, 0.3491, 0.0317], ["C", 0.9495, 0.6461, 0.0311], ["C", 0.2452, 0.753, 0.0328], ["Si", 0.0004, 0.9905, 0.9999], ["Si", 0.2969, 0.1107, 0.9994], ["Si", 0.1987, 0.3961, 0.9995], ["Si", 0.4904, 0.5283, 0.9963], ["Si", 0.3922, 0.8162, 0.0043], ["Si", 0.7056, 0.8796, 0.0002], ["Si", 0.608, 0.1716, 0.9995], ["Si", 0.9008, 0.2995, 0.9997], ["Si", 0.7976, 0.5914, 0.9983], ["Si", 0.0976, 0.7044, 0.999], ["Nd", 0.8122, 0.1043, 0.6689], ["O", 0.1542, 0.5508, 0.9757], ["Nd", 0.2986, 0.4812, 0.9067], ["N", 0.6993, 0.8123, 0.8777], ["O", 0.851, 0.5851, 0.4288], ["O", 0.9682, 0.9031, 0.7019], ["Nd", 0.4782, 0.2031, 0.5755], ["O", 0.5773, 0.0708, 0.8168], ["O", 0.4743, 0.3844, 0.7912], ["N", 0.632, 0.9861, 0.7177], ["O", 0.0076, 0.914, 0.8739], ["O", 0.1559, 0.0465, 0.4082], ["N", 0.3833, 0.4105, 0.7039], ["O", 0.7916, 0.5107, 0.8819], ["O", 0.6119, 0.7216, 0.7824], ["Nd", 0.4627, 0.7435, 0.5632], ["Nd", 0.379, 0.2002, 0.8403], ["N", 0.2906, 0.2494, 0.6237], ["O", 0.0934, 0.5831, 0.6973], ["O", 0.4499, 0.1491, 0.4066], ["Nd", 0.2838, 0.5247, 0.6548], ["O", 0.5099, 0.4486, 0.9555], ["N", 0.8449, 0.4406, 0.9728], ["N", 0.9353, 0.9518, 0.5018], ["O", 0.4079, 0.7154, 0.7155], ["Nd", 0.9221, 0.4335, 0.7263], ["O", 0.288, 0.766, 0.4085], ["Nd", 0.9179, 0.7174, 0.6518], ["O", 0.3233, 0.9956, 0.8801], ["N", 0.0496, 0.8488, 0.9719], ["Nd", 0.5754, 0.5337, 0.7357], ["N", 0.1892, 0.2979, 0.8746], ["Nd", 0.0804, 0.1143, 0.7501], ["O", 0.5622, 0.8533, 0.4074], ["O", 0.8743, 0.345, 0.496], ["N", 0.0829, 0.3303, 0.7758], ["Nd", 0.9791, 0.4067, 0.842], ["Nd", 0.2038, 0.9894, 0.6244], ["Nd", 0.6854, 0.2342, 0.7729], ["O", 0.5076, 0.3643, 0.8763], ["N", 0.0466, 0.3461, 0.4104], ["Nd", 0.1101, 0.1144, 0.9102], ["O", 0.0904, 0.6027, 0.8755], ["O", 0.4827, 0.6347, 0.6296], ["N", 0.8494, 0.9539, 0.412], ["O", 0.8756, 0.2089, 0.881], ["O", 0.3116, 0.9826, 0.6849], ["O", 0.6533, 0.0229, 0.9755], ["Nd", 0.0924, 0.656, 0.5612], ["O", 0.1561, 0.6731, 0.7836], ["N", 0.26, 0.7713, 0.526], ["Nd", 0.6976, 0.336, 0.9189], ["O", 0.7514, 0.6477, 0.6975], ["O", 0.7438, 0.2493, 0.4068], ["Nd", 0.0508, 0.4713, 0.4735], ["N", 0.8664, 0.5109, 0.607], ["Nd", 0.4464, 0.1965, 0.6828], ["Nd", 0.1922, 0.8022, 0.8418], ["O", 0.4345, 0.6844, 0.9758], ["Nd", 0.8023, 0.1412, 0.4759], ["Nd", 0.5299, 0.8445, 0.6643], ["Nd", 0.7975, 0.8426, 0.7479], ["Nd", 0.4753, 0.9148, 0.7719], ["Nd", 0.6171, 0.5669, 0.8382], ["N", 0.7458, 0.7381, 0.9725], ["Nd", 0.762, 0.4946, 0.542], ["O", 0.3518, 0.9579, 0.9775], ["N", 0.2449, 0.9638, 0.7809], ["Nd", 0.2636, 0.471, 0.7649], ["O", 0.4324, 0.9459, 0.5983], ["O", 0.3382, 0.447, 0.4067], ["O", 0.5667, 0.4233, 0.5724], ["N", 0.9743, 0.0878, 0.6054], ["O", 0.0681, 0.7157, 0.435], ["N", 0.2435, 0.2513, 0.9716], ["Nd", 0.8021, 0.7728, 0.4714], ["O", 0.9495, 0.1446, 0.9762], ["Nd", 0.4982, 0.8475, 0.909], ["Nd", 0.6576, 0.4506, 0.6394], ["O", 0.3989, 0.6755, 0.8711], ["Nd", 0.0535, 0.3086, 0.6051], ["Nd", 0.8092, 0.97, 0.5673], ["Nd", 0.8961, 0.7166, 0.9106], ["O", 0.8699, 0.0446, 0.7811], ["O", 0.6685, 0.1133, 0.5311], ["O", 0.1223, 0.4344, 0.5468], ["O", 0.6145, 0.5422, 0.4071], ["O", 0.6699, 0.7329, 0.5303], ["O", 0.7494, 0.8768, 0.6308], ["Nd", 0.8016, 0.0072, 0.8492], ["O", 0.6161, 0.2003, 0.6293], ["N", 0.6945, 0.3246, 0.705], ["Nd", 0.1579, 0.8913, 0.4777], ["O", 0.9354, 0.6333, 0.5095], ["Nd", 0.1862, 0.7995, 0.7255], ["N", 0.7837, 0.4447, 0.7893], ["O", 0.1494, 0.745, 0.6249], ["O", 0.9959, 0.2345, 0.6904]]}, "structure_after_r2scan": {"lattice_angstrom": [[8.708, 4.354, 0.0], [-4.354, 8.708, 0.0], [0.0, 0.0, 33.981]], "sites_fractional": [["Si", 0.9976, 0.0004, 0.3855], ["Si", 0.302, 0.1002, 0.383], ["Si", 0.1908, 0.3964, 0.3842], ["Si", 0.4813, 0.4956, 0.382], ["Si", 0.4218, 0.8064, 0.3814], ["Si", 0.7097, 0.9044, 0.3834], ["Si", 0.5973, 0.1998, 0.3825], ["Si", 0.9021, 0.3024, 0.3846], ["Si", 0.7701, 0.5862, 0.3894], ["Si", 0.1326, 0.7161, 0.3902], ["C", 0.2479, 0.2491, 0.3524], ["C", 0.3559, 0.9529, 0.3516], ["C", 0.45, 0.6505, 0.3509], ["C", 0.5445, 0.3481, 0.3518], ["C", 0.6514, 0.0513, 0.3518], ["C", 0.7509, 0.7449, 0.3546], ["C", 0.8427, 0.4509, 0.3544], ["C", 0.9502, 0.1504, 0.3532], ["C", 0.0564, 0.8498, 0.3552], ["C", 0.1491, 0.5569, 0.3555], ["Si", 0.0985, 0.1995, 0.3205], ["Si", 0.2018, 0.9004, 0.3207], ["Si", 0.2975, 0.6017, 0.3205], ["Si", 0.3971, 0.2983, 0.3198], ["Si", 0.5028, 0.0019, 0.3195], ["Si", 0.6028, 0.6989, 0.3203], ["Si", 0.6979, 0.3999, 0.3205], ["Si", 0.8017, 0.1007, 0.3203], ["Si", 0.9028, 0.7964, 0.3224], ["Si", 0.9969, 0.5041, 0.3225], ["C", 0.15, 0.05, 0.2883], ["C", 0.45, 0.15, 0.2883], ["C", 0.35, 0.45, 0.2883], ["C", 0.65, 0.55, 0.2883], ["C", 0.55, 0.85, 0.2883], ["C", 0.85, 0.95, 0.2883], ["C", 0.75, 0.25, 0.2883], ["C", 0.05, 0.35, 0.2883], ["C", 0.95, 0.65, 0.2883], ["C", 0.25, 0.75, 0.2883], ["Si", 0.0, 0.0, 0.2563], ["Si", 0.3, 0.1, 0.2563], ["Si", 0.2, 0.4, 0.2563], ["Si", 0.5, 0.5, 0.2563], ["Si", 0.4, 0.8, 0.2563], ["Si", 0.7, 0.9, 0.2563], ["Si", 0.6, 0.2, 0.2563], ["Si", 0.9, 0.3, 0.2563], ["Si", 0.8, 0.6, 0.2563], ["Si", 0.1, 0.7, 0.2563], ["C", 0.25, 0.25, 0.2242], ["C", 0.35, 0.95, 0.2242], ["C", 0.45, 0.65, 0.2242], ["C", 0.55, 0.35, 0.2242], ["C", 0.65, 0.05, 0.2242], ["C", 0.75, 0.75, 0.2242], ["C", 0.85, 0.45, 0.2242], ["C", 0.95, 0.15, 0.2242], ["C", 0.05, 0.85, 0.2242], ["C", 0.15, 0.55, 0.2242], ["Si", 0.1, 0.2, 0.1922], ["Si", 0.2, 0.9, 0.1922], ["Si", 0.3, 0.6, 0.1922], ["Si", 0.4, 0.3, 0.1922], ["Si", 0.5, 1.0, 0.1922], ["Si", 0.6, 0.7, 0.1922], ["Si", 0.7, 0.4, 0.1922], ["Si", 0.8, 0.1, 0.1922], ["Si", 0.9, 0.8, 0.1922], ["Si", 1.0, 0.5, 0.1922], ["C", 0.15, 0.05, 0.1602], ["C", 0.45, 0.15, 0.1602], ["C", 0.35, 0.45, 0.1602], ["C", 0.65, 0.55, 0.1602], ["C", 0.55, 0.85, 0.1602], ["C", 0.85, 0.95, 0.1602], ["C", 0.75, 0.25, 0.1602], ["C", 0.05, 0.35, 0.1602], ["C", 0.95, 0.65, 0.1602], ["C", 0.25, 0.75, 0.1602], ["Si", 0.0, 0.0, 0.1281], ["Si", 0.3, 0.1, 0.1281], ["Si", 0.2, 0.4, 0.1281], ["Si", 0.5, 0.5, 0.1281], ["Si", 0.4, 0.8, 0.1281], ["Si", 0.7, 0.9, 0.1281], ["Si", 0.6, 0.2, 0.1281], ["Si", 0.9, 0.3, 0.1281], ["Si", 0.8, 0.6, 0.1281], ["Si", 0.1, 0.7, 0.1281], ["C", 0.25, 0.25, 0.0961], ["C", 0.35, 0.95, 0.0961], ["C", 0.45, 0.65, 0.0961], ["C", 0.55, 0.35, 0.0961], ["C", 0.65, 0.05, 0.0961], ["C", 0.75, 0.75, 0.0961], ["C", 0.85, 0.45, 0.0961], ["C", 0.95, 0.15, 0.0961], ["C", 0.05, 0.85, 0.0961], ["C", 0.15, 0.55, 0.0961], ["Si", 0.1001, 0.1996, 0.0632], ["Si", 0.1988, 0.9004, 0.0638], ["Si", 0.2989, 0.5999, 0.0638], ["Si", 0.4, 0.303, 0.0636], ["Si", 0.5006, 0.9983, 0.0642], ["Si", 0.6007, 0.6989, 0.0641], ["Si", 0.6987, 0.4019, 0.0632], ["Si", 0.8014, 0.0967, 0.0638], ["Si", 0.9011, 0.7977, 0.0632], ["Si", 0.0003, 0.5001, 0.0631], ["C", 0.1501, 0.0485, 0.0312], ["C", 0.4485, 0.1507, 0.0311], ["C", 0.3495, 0.4517, 0.0309], ["C", 0.6486, 0.5519, 0.0314], ["C", 0.5505, 0.8498, 0.0319], ["C", 0.85, 0.9494, 0.0312], ["C", 0.7509, 0.2489, 0.0309], ["C", 0.0506, 0.3497, 0.0312], ["C", 0.9513, 0.6481, 0.0308], ["C", 0.2481, 0.7504, 0.0318], ["Si", 0.0018, 0.9929, 0.9986], ["Si", 0.2962, 0.1049, 0.9989], ["Si", 0.2011, 0.3947, 0.9986], ["Si", 0.4974, 0.5105, 0.9995], ["Si", 0.3972, 0.8034, 0.0024], ["Si", 0.7047, 0.8863, 0.9995], ["Si", 0.605, 0.1814, 0.003], ["Si", 0.9024, 0.3027, 0.9987], ["Si", 0.7999, 0.5984, 0.9977], ["Si", 0.0983, 0.7048, 0.9984], ["Nd", 0.8334, 0.1427, 0.6686], ["O", 0.1583, 0.5501, 0.9747], ["Nd", 0.2875, 0.5466, 0.9037], ["N", 0.7054, 0.8883, 0.8805], ["O", 0.8464, 0.6007, 0.4307], ["O", 0.9843, 0.9411, 0.7046], ["Nd", 0.5173, 0.2298, 0.5771], ["O", 0.5825, 0.1342, 0.8172], ["O", 0.4778, 0.4438, 0.7922], ["N", 0.6426, 0.0298, 0.718], ["O", 0.016, 0.9701, 0.8734], ["O", 0.1583, 0.0456, 0.4086], ["N", 0.3895, 0.4435, 0.7042], ["O", 0.7968, 0.5712, 0.8806], ["O", 0.6154, 0.7647, 0.7806], ["Nd", 0.4944, 0.7817, 0.5633], ["Nd", 0.3881, 0.2677, 0.84], ["N", 0.3127, 0.2631, 0.618], ["O", 0.1068, 0.6352, 0.7025], ["O", 0.4505, 0.1493, 0.4063], ["Nd", 0.3053, 0.5963, 0.6612], ["O", 0.5394, 0.3906, 0.968], ["N", 0.8482, 0.4461, 0.9732], ["N", 0.9518, 0.9863, 0.5005], ["O", 0.4122, 0.7443, 0.7069], ["Nd", 0.9293, 0.4794, 0.7276], ["O", 0.2893, 0.7662, 0.4081], ["Nd", 0.9403, 0.7547, 0.6536], ["O", 0.3279, 0.0583, 0.8794], ["N", 0.0495, 0.8491, 0.9716], ["Nd", 0.5829, 0.573, 0.7332], ["N", 0.1934, 0.3563, 0.8746], ["Nd", 0.0786, 0.167, 0.7569], ["O", 0.5621, 0.8542, 0.4067], ["O", 0.8737, 0.3769, 0.4972], ["N", 0.0901, 0.3863, 0.7802], ["Nd", 0.9877, 0.4591, 0.8422], ["Nd", 0.2333, 0.0199, 0.619], ["Nd", 0.6943, 0.2769, 0.7694], ["O", 0.5065, 0.4333, 0.8784], ["N", 0.0468, 0.3494, 0.4113], ["Nd", 0.1205, 0.1669, 0.9079], ["O", 0.0953, 0.6593, 0.8743], ["O", 0.508, 0.6743, 0.627], ["N", 0.8491, 0.9551, 0.4118], ["O", 0.8809, 0.2656, 0.8822], ["O", 0.3341, 0.0132, 0.6791], ["O", 0.647, 0.0436, 0.9767], ["Nd", 0.1307, 0.6673, 0.562], ["O", 0.2029, 0.7313, 0.7841], ["N", 0.2839, 0.8064, 0.5306], ["Nd", 0.713, 0.3954, 0.9145], ["O", 0.7672, 0.6878, 0.699], ["O", 0.7435, 0.2486, 0.4078], ["Nd", 0.0526, 0.4892, 0.4729], ["N", 0.8979, 0.5528, 0.6082], ["Nd", 0.4549, 0.2352, 0.6799], ["Nd", 0.2027, 0.8577, 0.841], ["O", 0.4406, 0.6608, 0.976], ["Nd", 0.8131, 0.1668, 0.4783], ["Nd", 0.5499, 0.8863, 0.6624], ["Nd", 0.803, 0.8847, 0.7456], ["Nd", 0.4959, 0.9696, 0.7751], ["Nd", 0.6219, 0.6031, 0.833], ["N", 0.7483, 0.7465, 0.9718], ["Nd", 0.7943, 0.5344, 0.5442], ["O", 0.3569, 0.95, 0.9766], ["N", 0.2653, 0.0247, 0.7786], ["Nd", 0.268, 0.5197, 0.7623], ["O", 0.4687, 0.9781, 0.5989], ["O", 0.3396, 0.4475, 0.4067], ["O", 0.606, 0.4496, 0.5725], ["N", 0.9997, 0.1273, 0.6056], ["O", 0.0721, 0.7148, 0.4348], ["N", 0.2443, 0.2467, 0.9721], ["Nd", 0.826, 0.7953, 0.4723], ["O", 0.9507, 0.1482, 0.9756], ["Nd", 0.4948, 0.9093, 0.9065], ["Nd", 0.6804, 0.4898, 0.6377], ["O", 0.3927, 0.7408, 0.8719], ["Nd", 0.0896, 0.3384, 0.5996], ["Nd", 0.8459, 0.0006, 0.5678], ["Nd", 0.8964, 0.7744, 0.9083], ["O", 0.8702, 0.0865, 0.7828], ["O", 0.6903, 0.1288, 0.5332], ["O", 0.1381, 0.4486, 0.5385], ["O", 0.615, 0.5404, 0.4071], ["O", 0.696, 0.7529, 0.5285], ["O", 0.7761, 0.9151, 0.6313], ["Nd", 0.8109, 0.0683, 0.8494], ["O", 0.6394, 0.2378, 0.6323], ["N", 0.7044, 0.3751, 0.7047], ["Nd", 0.1604, 0.8885, 0.4792], ["O", 0.9821, 0.6799, 0.51], ["Nd", 0.2066, 0.8605, 0.7256], ["N", 0.786, 0.4862, 0.7898], ["O", 0.1581, 0.7796, 0.6237], ["O", 0.9954, 0.2695, 0.7006]]}, "definitions": "The barrier for holes is the channel's valence edge less the insulator's, and that for electrons is the insulator's conduction edge less the channel's. By our own rule, the glass's valence edge passes over one filled level for every 20 anions, which in oxides usually puts it 0.2 to 0.7 eV under the highest, and with nitrogen can put it further. Its conduction edge passes over up to as many empty levels that are spread over fewer than ten atoms.", "run_times": ["r²SCAN and HSE06 on the channel's crystal in our DFT code (8 atoms): 9 s on 16 vCPUs (AMD EPYC).", "melt, quench and vibrations of the glass with PET-MAD, 6 runs (92 atoms): 1,351 to 1,465 s each on 4 vCPUs (AMD EPYC).", "r²SCAN relaxation of the glass in our DFT code, 6 runs (92 atoms): 174 to 1,582 s each on 16 vCPUs (AMD EPYC, Intel Xeon).", "levels of the glass in our DFT code, once with HSE06 and twice with dielectric-dependent PBE0, 6 runs (92 atoms): 245 to 805 s each on 16 vCPUs (AMD EPYC, Intel Xeon).", "melt and quench of the insulator on the channel with PET-MAD, 10 runs (228 atoms): 499 to 1,244 s each on 16 vCPUs (AMD EPYC, Intel Xeon).", "r²SCAN relaxation of the stack in our DFT code, 10 runs (228 atoms): 117 to 385 s each on 16 vCPUs (AMD EPYC, Intel Xeon)."]}